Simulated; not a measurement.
{"material": "amorphous Sn₅₈Zn₄₂ oxide", "nominal_atomic_percent": {"O": 61.24, "Sn": 22.48, "Zn": 16.28}, "how_its_cells_were_made": "The learned potential PET-MAD-S 1.6 cooled 6 melts of about 98 atoms (starting temperature 3200 to 3500 K) at 70 to 220 K/ps, with its pressure corrected to DFT's, to 45% of their starting temperature, and then to 300 K in a few ps. VASP, in r²SCAN+rVV10 without spin, then relaxed each glass's atoms and volume at 0 K. Springs kept the hot anions from pairing. So fast a quench leaves more disorder than a real glass has, and the composition may really crystallise or unmix.", "cell": "Number 1 of 6. One cell's values scatter about the glass's.", "atoms_in_the_cell": {"O": 60, "Sn": 22, "Zn": 16}, "structure": {"method": "A learned potential's quench, last relaxed in r²SCAN+rVV10 by our DFT code.", "cubic_cell_side_angstrom": 10.614, "positions_angstrom": {"O": [[0.76, 7.99, 5.19], [0.34, 3.96, 9.94], [0.04, 1.9, 6.47], [9.32, 5.84, 0.19], [5.53, 4.21, 1.07], [4.25, 1.07, 3.46], [3.18, 1.3, 8.68], [5.3, 9.45, 2.25], [0.52, 9.93, 6.87], [0.0, 8.56, 0.76], [9.17, 6.32, 5.07], [4.83, 6.84, 2.57], [3.78, 2.83, 5.61], [3.21, 7.62, 7.73], [3.06, 3.97, 10.27], [5.54, 2.75, 9.1], [9.93, 7.01, 2.72], [8.34, 4.36, 2.41], [10.25, 9.99, 3.83], [2.97, 8.59, 1.04], [1.59, 0.48, 1.35], [0.93, 4.56, 4.82], [7.65, 8.93, 4.5], [8.21, 9.74, 1.65], [7.31, 8.0, 10.27], [9.72, 1.71, 1.32], [8.5, 9.74, 7.18], [6.59, 0.74, 4.97], [0.72, 6.06, 7.36], [0.61, 1.27, 9.18], [9.46, 7.46, 8.58], [5.42, 0.3, 7.27], [6.82, 5.11, 9.13], [1.79, 3.74, 7.47], [5.56, 4.05, 3.73], [3.54, 5.97, 5.44], [6.51, 8.06, 7.61], [9.31, 10.45, 9.68], [6.83, 0.33, 9.78], [6.64, 3.55, 6.49], [2.94, 10.56, 6.03], [0.31, 4.08, 2.14], [2.04, 6.11, 2.71], [4.3, 1.21, 0.76], [9.08, 4.54, 7.74], [3.17, 3.52, 2.53], [1.66, 9.28, 9.2], [1.37, 1.35, 4.09], [9.03, 3.7, 5.06], [6.82, 1.52, 2.14], [4.67, 9.32, 9.85], [5.03, 8.79, 5.47], [8.14, 1.74, 7.47], [8.18, 2.79, 10.25], [4.47, 5.17, 7.73], [4.63, 6.63, 10.28], [6.19, 6.06, 5.71], [1.68, 6.51, 10.25], [2.68, 9.28, 3.54], [7.2, 7.06, 2.0]], "Sn": [[9.48, 8.18, 4.29], [5.01, 4.4, 5.69], [9.83, 4.99, 3.61], [8.02, 0.9, 0.63], [1.37, 10.1, 4.89], [4.95, 0.74, 9.39], [9.45, 3.78, 0.8], [8.81, 7.74, 1.06], [4.94, 4.63, 9.77], [9.79, 0.64, 7.72], [4.54, 0.98, 5.51], [3.11, 7.96, 9.73], [1.91, 2.78, 9.17], [10.6, 3.85, 6.51], [3.42, 10.39, 1.96], [6.77, 9.63, 6.21], [5.62, 7.91, 0.95], [4.89, 7.2, 6.76], [7.41, 3.3, 8.44], [0.54, 10.28, 10.51], [0.0, 5.92, 9.26], [5.04, 2.57, 2.2]], "Zn": [[1.79, 6.43, 4.61], [7.92, 5.25, 6.1], [1.95, 4.64, 1.22], [2.58, 5.57, 7.35], [0.11, 8.0, 7.16], [6.6, 5.27, 2.46], [6.93, 10.3, 3.11], [4.41, 8.25, 3.75], [2.25, 3.01, 4.18], [3.86, 5.3, 2.87], [7.63, 6.76, 8.72], [7.7, 9.39, 8.98], [2.27, 10.43, 7.79], [1.42, 7.56, 1.66], [0.14, 1.07, 2.72], [7.79, 2.23, 5.52]]}}, "density": {"method": "The volume that VASP's r²SCAN+rVV10 gave after the learned potential's quench.", "known_error": "It was 4% from the measured density (root mean square) in 45 oxide glasses and dense films.", "g_per_cm3": 6.41}, "thermal_conductivity": {"method": "Calculated by the harmonic theory of Allen and Feldman, in r²SCAN+rVV10 without spin, by our plane-wave PAW DFT code. That relaxed the cell's atoms again at its volume, to 0.003 eV/Å, and found its force constants by perturbation theory, at 500 eV and Γ. They were interpolated to 4×4×4 wavevectors, with the long-ranged forces of the Born charges. A mode's diffusivity sums its couplings to the others by the heat flux, and we gave that sum's delta function a Gaussian's standard deviation of 1 meV, which is four spacings of the lower half of the modes. The modes have Bose–Einstein statistics, and the structure is frozen at every temperature. Anharmonicity, the long free paths of sound waves, any electrons' heat and a film's interfaces are left out.", "known_error": "It usually reads low, and it failed its check on films. For about 55 bulk oxide glasses at room temperature, it gave a median 0.8 of the measured value, and 0.65 to 1.1 for eight in ten. About a quarter of those were measured as diffusivities, which we multiplied by our own heat capacities. For 19 oxide and nitride films the median was 0.8 too, but that range was 0.5 to 1.6, and it predicted the changes between one laboratory's films no better than assuming none. In–Zn and In–Ga–Zn oxides read 0.45 to 0.75, and no oxide of Hf or Zr could be checked. Other temperatures are nearly unchecked, and the cold values can be much lower still, as Si₃N₄'s was at 100 K.", "at_300_k_w_per_m_k": 0.854, "along_x_y_and_z_at_300_k_w_per_m_k": [0.909, 0.834, 0.82], "by_temperature_w_per_m_k": {"100 K": 0.464, "150 K": 0.62, "200 K": 0.728, "250 K": 0.802, "300 K": 0.854, "400 K": 0.918, "500 K": 0.953, "600 K": 0.973}}, "dielectric_response": {"method": "Perturbation theory in r²SCAN+rVV10 by our DFT code, on a shifted 2×2×2 mesh, with the ions' part from the harmonic modes at Γ. One soft mode can dominate that part in a cell.", "known_error": "These weren't themselves checked against measurements. In 356 oxide cells both constants were a median 2% above those of a method in VASP, whose static constant erred by about 25% against measured oxides. That one was 1.6 to 1.8 times too high for five of nine films with much La or Zr, and only 0.4 to 0.6 of the four highest measured constants, those of Nb₂O₅, SrTa₂O₆, LaLuO₃ and a bismuth borate.", "electronic_dielectric_constant": 4.33, "static_dielectric_constant": 16.0, "mean_born_charges_e": {"O": -2.08, "Sn": 4.08, "Zn": 2.21}}, "notes_on_the_results": {"remarks": ["1 of the 6 melts showed Bragg peaks at first, and ended amorphous only when cooled again, faster."]}, "run_times": ["r²SCAN+rVV10 relaxation, perturbation theory with a field and Allen–Feldman sums in our DFT code (98 atoms): 538 s on 16 vCPUs (AMD EPYC)."]}